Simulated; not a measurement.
{"formula": "La4ZnGa3", "space_group": "I4/mmm", "property": "vacancy", "of": {"defect": "Ga vacancy", "site": ["Ga", "4e", 0, 0, 0.2478], "charge": 0}, "method": {"name": "r²SCAN supercell, relaxed in a fixed cell", "program": "dft", "known_error": "In 25 pure metals the vacancy's energy was 0.3 eV from the measured one on average and up to 1.1 eV off; no alloy or metallic compound was checked, and of magnetic compounds only two oxides, whose O vacancies were 0.3 and 0.9 eV too high."}, "notes": ["It is in a supercell of 48 atoms that repeats every 11.3 Å.", "Its cell was run without spin, so no moment was looked for.", "In the compound the chemical potential of Ga is at most its element's, and wherever it is lower, the vacancy costs less by as much.", "An element's sites are numbered in the order in which the structure lists them."], "structure": {"cell": {"a": 5.313, "c": 15.214}, "sites": [["La", "8g", 0, 0.5, 0.1251], ["Zn", "2a", 0, 0, 0], ["Ga", "2b", 0, 0, 0.5], ["Ga", "4e", 0, 0, 0.2478]], "relaxed_in": "r²SCAN", "starting_structure": "a calculated one from the Alexandria database"}, "values": {"formation_energy_with_its_atom_put_in_its_element_eV": 1.48, "the_same_with_no_atom_moved_eV": 1.51, "element_as": "α-Ga (space group Cmce)", "change_of_net_moment_muB": null}, "ground_state": {"method": "r²SCAN", "program": "dft", "energy_above_hull_meV_per_atom": 50, "magnetic_order": "none"}, "notes_on_the_results": {"notes": ["Of the sites that DFT relaxed, the cheapest is Ga2.", "Relaxing moves the nearest atoms: 8 La by 0.02 Å inwards on average; 5 Ga by 0.03 Å inwards on average; 1 Zn by 0.02 Å outwards.", "A learned potential (PET-OMat) gave DFT its first guesses, and found no other low minimum by pushing the atoms around this vacancy. Also relaxed: Ga1, 0.12 eV higher (its largest move is Ga's 0.07 Å)."]}, "run_times": {"this_property": ["The learned potential PET-OMat, relaxations of a supercell with a vacancy (47 atoms, 2 defect positions): 35 s on 16 vCPUs (AMD EPYC).", "r²SCAN relaxation in a fixed cell, 3 runs (18 k-points): from 72 s to 1.9 min (both of those: 47 atoms, 4 steps) on 16 vCPUs (Intel Xeon), summing to 5.0 min.", "r²SCAN single point, 5 runs: from 37 s (47 atoms, 18 k-points) to 7.3 min (47 atoms, 120 k-points) on 16 vCPUs, summing to 14 min.", "r²SCAN single point (8 atoms, 108 k-points): 15 s on 4 vCPUs (Intel Xeon).", "Together these used 5.3 vCPU-hours.", "Its runs, timed or not, include those on the perfect crystal, but not any shared ones behind its element's energy."]}}